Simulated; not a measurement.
{"formula": "Li4CoPoO6", "space_group": "C2", "property": "magnetic ground state among collinear orders", "method": {"name": "r²SCAN+U (U = 2.3 eV on Co)", "program": "dft", "known_error": "On oxides and halides with a U in our tests, it told rightly whether a magnet has a net moment or is an antiferromagnet in 158 of 184, missed measured ordered moments by 0.3 μB on average, and gave an order to 10 of 11 that really have none."}, "notes": ["The moments are spins alone, and a site's is that within a sphere whose radius is about 0.4 of its atom's shortest bond.", "A label such as O1 counts that element's sites, in the structure's order.", "The values with spin–orbit coupling rest on a further run, with no atom moved and the spins started along c. All the others leave it out.", "Nearly all the compounds of Po from which the hull is built are copies of like elements' compounds, so a missing competing phase is likelier than usual.", "In our tests on oxides, the gap in r²SCAN with a U missed measured ones by 0.5 eV on average, and was about as often too wide as too narrow."], "caution": "Some of these results are doubtful; see the notes after them.", "values": {"magnetic_order": "antiferromagnetic", "kind_of_order_is_decided_in_this_method": true, "net_moment_μB_per_formula_unit": 0.0, "site_moments_μB": {"Co": [2.62, -2.62], "O1": [0.05, -0.05], "O2": [0.04, -0.04], "O3": [0.04, -0.04]}, "with_spin_orbit": {"sizes_of_spin_moments_μB": {"Co": 2.61}}, "without_it_on_the_same_k_points": {"sizes_of_spin_moments_μB": {"Co": 2.62}}, "list_of_orders": [{"order": "the ground state's order (spins opposed in all of the Co–Co pairs at 5.20 Å, 2/3 at 5.27 Å and all at 6.01 Å)", "energy_meV_per_magnetic_atom": -1.1}, {"order": "spins opposed in none of the Co–Co pairs at 5.20 Å, 2/3 at 5.27 Å and none at 6.01 Å", "energy_meV_per_magnetic_atom": -0.8}, {"order": "spins opposed in none of the Co–Co pairs at 5.20 Å, 2/3 at 5.27 Å and all at 6.01 Å", "energy_meV_per_magnetic_atom": -0.5}, {"order": "spins opposed in all of the Co–Co pairs at 5.20 Å, 2/3 at 5.27 Å and none at 6.01 Å", "energy_meV_per_magnetic_atom": -0.2}, {"order": "parallel spins", "energy_meV_per_magnetic_atom": 0}]}, "structure": {"cell": {"a": 5.264, "b": 9.125, "c": 5.201, "beta": 109.86}, "sites": [["Li", "2a", 0, 0, 0], ["Li", "2a", 0, 0.3277, 0], ["Li", "2a", 0, 0.6483, 0], ["Li", "2b", 0, 0.4902, 0.5], ["Co", "2b", 0, 0.1577, 0.5], ["Po", "2b", 0, 0.8249, 0.5], ["O", "4c", 0.2313, 0.9868, 0.7425], ["O", "4c", 0.2448, 0.6662, 0.7391], ["O", "4c", 0.2419, 0.8211, 0.2662]], "relaxed_in": "r²SCAN+U (U = 2.3 eV on Co)", "starting_structure": "a guess, made by putting other elements into another crystal's structure, with its cell estimated from like compounds, by learned potentials and a fit to DFT's volumes"}, "ground_state": {"method": "r²SCAN+U", "program": "dft", "energy_above_hull_meV_per_atom": 41}, "notes_on_the_results": {"notes": ["By their coarse meshes of k-points, the list's energies can be several meV off.", "Spins are opposed in all of the Co–Co pairs at 5.20 Å and in 2/3 at 5.27 Å.", "This is the lowest state found from seven collinear starts. The list's distances and energies, per Co, are from rougher runs with fewer k-points, on the structure relaxed from parallel spins. With the full k-points, and relaxed only where that promised a gain, this state lies 1.2 meV per Co below parallel spins. Relaxing this order promised next to no gain, so its structure is the one to which the parallel start relaxed. The list leaves out further states, from −0.1 up.", "The electrons with a U may settle in several states, and this is the lowest that a search found in this cell."]}}